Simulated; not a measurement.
{"formula": "Ba2MoO5", "space_group": "Pna2_1", "property": "refractive index and optical absorption", "method": {"name": "r²SCAN by independent particles, moved to HSE06's gap, without excitons, local fields, phonons or spin–orbit coupling", "program": "dft", "known_error": "In our tests on 54 crystals with direct gaps over 1.2 eV, it missed the refractive index measured below the gap by 3% on average, while Abbe numbers were about a quarter too high, and absorption near the edge was often only half the measured."}, "notes": ["The onsets share the error of HSE06's gap. In our tests on 35 oxides of early transition metals to which it gave over 4 eV, HSE06's gap was always wider than the measured one, mostly an edge of absorption, by 1.0 eV on average.", "Coordinates of k are in the reciprocal axes of the conventional cell.", "The remaining notes are on the crystal's structure and ground state.", "In a wide-gap oxide of Ti, V, Nb, Ta, Mo or W, the gap in r²SCAN is typically 0 to 15% below the measured edge of absorption, by our tests."], "structure": {"cell": {"a": 7.474, "b": 11.373, "c": 5.825}, "sites": [["Ba", "4a", 0.0228, 0.2123, 0.0045], ["Ba", "4a", 0.1898, 0.4158, 0.5], ["Mo", "4a", 0.1894, 0.0692, 0.5054], ["O", "4a", 0.0138, 0.0029, 0.7158], ["O", "4a", 0.0354, 0.1958, 0.4754], ["O", "4a", 0.1638, 0.6192, 0.2282], ["O", "4a", 0.182, 0.6138, 0.7467], ["O", "4a", 0.2249, 0.4101, 0.9716]], "relaxed_in": "r²SCAN", "starting_structure": "a guess, made by putting other elements into another crystal's structure, and relaxing or resizing it with learned potentials"}, "values": {"refractive_index_at_long_wavelengths": 2.13, "electronic_permittivity": 4.52, "refractive_index_at_589_nm": 2.19, "refractive_index_at_589_nm_by_polarisation": {"along a": 2.16, "along b": 2.21, "along c": 2.2}, "birefringence_at_long_wavelengths": 0.041, "birefringence_at_589_nm": 0.046, "abbe_number": 23, "onset_of_direct_absorption_at_1_per_μm_eV": 4.27, "onset_above_band_gap_eV": 0.09, "onset_of_direct_absorption_at_10_per_μm_eV": 4.57, "direct_absorption_at_589_nm_per_μm": 0, "efficiency_of_an_ideal_solar_cell_0.5_μm_thick_by_direct_absorption_percent": 0.0}, "ground_state": {"method": "r²SCAN", "program": "dft", "energy_above_hull_meV_per_atom": 0, "magnetic_order": "none"}, "notes_on_the_results": {"notes": ["Every transition is moved up by 1.04 eV, which makes the least direct gap 4.20 eV, as in HSE06. The band gap in HSE06 is 4.17 eV, and without phonons nothing is absorbed between the two.", "The transition across r²SCAN's least direct gap, at the zone-boundary point k = (0, 0.5, 0.5), is weak: its Kane energy 2|p|²/m is 0.02 eV, as a mean over polarisations (0.00 along a, 0.01 along b and 0.04 along c). Several states lie at each end, and the Kane energy is summed over those at one end. The first transition at that point whose mean Kane energy is 1 eV or more lies 1.03 eV higher.", "The polarisations' onsets lie close together: their spread, from where one reaches 1 per μm to where all do, is 0.05 eV.", "Up to 11 eV, the mean ε₂, smoothed, has peaks of 6.8 at 5.7 eV and 5.1 at 9.1 eV."]}, "run_times": {"this_property": ["HSE06 single point with band energies (32 atoms, 18 k-points, bands at 4 k-points): 75 s on 16 vCPUs (AMD EPYC).", "r²SCAN single point with independent-particle optics, 2 runs (32 atoms, 36 k-points): 83 s (1 k-point for the optics, 112 empty bands) and 19 min (163 empty bands) on 4 vCPUs (AMD EPYC).", "Together these used 1.7 vCPU-hours."]}}